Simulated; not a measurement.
{"formula": "CaAgZn10", "space_group": "Pmmm", "property": "optical response and colour of a metal", "method": {"name": "r²SCAN", "program": "dft", "known_error": "In our tests on 21 metals, its reflectance near 633 nm missed the measured one by 4 percentage points in the median, but by 19 to 28 in copper, TiN and AuAl₂, and in an earlier test by 38 in VN."}, "notes": ["The spectrum is that of independent particles, without local fields or spin–orbit coupling. The free electrons' damping isn't calculated, but taken as 0.1 eV. The transitions between bands are smeared by 0.1 eV, and their lifetimes, which would smooth peaks and dips, are left out.", "A reflectance is a flat surface's at normal incidence, and the colour is that of its mirror reflection in daylight. They and ε are means over polarisations. The film is free-standing and has that mean ε, and the sunlight is AM1.5G. The sphere is far smaller than the wavelength, and a value for a range is a mean over photon energy.", "The lowest plasmon is taken as the first energy at which ε₁ rises through zero with an ε₂ under 2, or under 5 if that zero is sharp. The strongest peak of energy loss can lie far higher. Over 8 eV ε₁ often grazes zero, so the plasmon can be many eV wide, and another zero could have counted. Its energy hasn't been tested against measurement."], "structure": {"cell": {"a": 4.248, "b": 5.137, "c": 9.002}, "sites": [["Ca", "1a", 0, 0, 0], ["Ag", "1g", 0, 0.5, 0.5], ["Zn", "1d", 0.5, 0, 0.5], ["Zn", "1f", 0.5, 0.5, 0], ["Zn", "2q", 0, 0, 0.346], ["Zn", "2r", 0, 0.5, 0.1918], ["Zn", "4v", 0.5, 0.2443, 0.245]], "relaxed_in": "r²SCAN", "starting_structure": "a calculated one from the Alexandria database"}, "values": {"unscreened_plasma_energy_of_free_electrons_eV": 5.74, "least_unscreened_plasma_energy_over_polarisations_eV": 5.09, "polarisation_of_plasmon_and_onset": "along a", "lowest_plasmon_eV": 11.21, "interband_onset_eV": null, "reflectance_percent": {"450 nm": 69, "550 nm": 69, "633 nm": 67, "650 nm": 67}, "permittivity_at_633_nm": {"ε1": -11, "ε2": 25}, "interband_ε2": {"0.5 eV": 117, "0.75 eV": 62, "1 eV": 39, "1.25 eV": 34, "1.5 eV": 30, "2 eV": 25, "3 eV": 12, "5 eV": 3.9}, "plasmonic_quality_−ε1/ε2_at_633_nm": 0.46, "colour_CIELAB": {"L*": 86, "a*": 0, "b*": 0, "C*": 1}, "sunlight_absorbed_by_an_opaque_piece_percent": 27, "daylight_through_a_10_nm_film_percent": 17, "width_of_hyperbolic_range_eV": 0.0, "absorption_of_a_small_sphere_in_water_um2_per_um3": {"400 to 700 nm": 12, "700 to 1350 nm": 3.5}, "mean_interband_ε2_from_800_to_2500_nm": 51}, "ground_state": {"method": "r²SCAN", "program": "dft", "energy_above_hull_meV_per_atom": 105, "magnetic_order": "none"}, "notes_on_the_results": {"notes": ["The free electrons' plasma energy is 5.74 eV (6.4 along a, 5.1 along b and 5.6 along c). The plasmon is given for light polarised along a, where the crystal conducts best. With the transitions between bands, the lowest plasmon lies at 11.21 eV, where that polarisation's ε₁ rises through zero and ε₂, with the free electrons' part, is 0.76.", "For light polarised along a, the ε₂ of the transitions between bands is already over 1 at 0.3 eV, the lowest energy that is looked at, so no onset is given. A clear window, in which it stays under 1 just above the plasmon, is looked for only where the plasmon lies under 5 eV.", "At 633 nm, depending on the polarisation, it reflects 64% along a, 70% along b and 67% along c, a contrast of 5 points by the unrounded values.", "The absorption of a small sphere of it in water has no strong, clear peak between 0.5 and 5 eV, but rises to 120 μm² per μm³ by 5 eV. The sphere's plasmon needs ε₁ near −3.5 and a small ε₂."]}, "run_times": {"this_property": ["r²SCAN single point with independent-particle optics (12 atoms, 320 k-points, 160-point k-mesh for the optics, 141 bands, k·p interpolation between the k-points): 1.8 min on 4 vCPUs (Intel Xeon)."]}}